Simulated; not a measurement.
{"formula": "Ca8Mg2Ga", "space_group": "C2/m", "property": "orbital make-up of the electronic states", "method": {"name": "r²SCAN, with Löwdin's projections of the states", "program": "our DFT code", "known_error": "In our tests on 61 crystals, our DFT code and VASP agreed within 0.05 eV on a centre and 1 point on a share nine times in ten, but another choice of orbitals often changes a share by 10 to 60% of itself, and typically moves a centre by 0.1 eV, or by 0.3 for an early metal's d and 0.7 for a metal's p."}, "notes": ["Our DFT code projects the states on free atoms' orbitals, made orthogonal by Löwdin's method, and our own script averages over energy, so counts and shares are approximate.", "A shell's centre is the mean energy of the middle 80% of its filled states, over all its element's atoms, and its marks are the means around their 10% and 90% points. Its count includes its share of the bonds, so a formally empty shell has one too.", "Energies are from the Fermi level, and states are counted down to −17 eV. A shell may have gaps between its marks, so its centre is a mean and needn't be a level. Weight in a distant band can pull a mark far out, and the centre too.", "Densities of states are of both spins, and are converged to about 5%, except beside narrow peaks and in dips. Those at the Fermi level are averaged over about 0.1 eV, so beside a steep edge they take in its tail.", "The rest of the states lies in shells that aren't named, such as most elements' outer s, or in no orbital, as between the atoms. Most metals' empty p shells aren't projected on, so their neighbours' counts and shares take in part of that weight.", "The empty d shell of Ca is projected on for the shares, and not for the counts.", "The d shell of Ca is wide enough to take in part of the neighbours' states, so its weight at the Fermi level can be too high."], "caution": "The crystal's structure or ground state is in some doubt; see the notes after the results.", "structure": {"cell": {"a": 19.355, "b": 5.62, "c": 7.529, "beta": 109.17}, "sites": [["Ca", "4i", 0.094, 0, 0.4272], ["Ca", "4i", 0.1528, 0, 0.9561], ["Ca", "4i", 0.2964, 0, 0.7108], ["Ca", "4i", 0.4811, 0, 0.2125], ["Mg", "4i", 0.3207, 0, 0.2928], ["Ga", "2a", 0, 0, 0]], "relaxed_in": "r²SCAN", "starting_structure": "a calculated one from the Alexandria database"}, "values": {"filled_shells": {"Ga 4s": {"electrons_per_atom": 1.7, "centre_eV": -5.71, "lower_mark_eV": -6.2, "upper_mark_eV": -2.5}, "Ga 4p": {"electrons_per_atom": 3.8, "centre_eV": -1.13, "lower_mark_eV": -2.2, "upper_mark_eV": -0.2}}, "states_at_the_fermi_level_per_eV_per_atom": 0.93, "mean_states_per_eV_per_atom_in_ranges_from_the_fermi_level": {"−1.5 to 0 eV": 0.7, "−0.3 to 0 eV": 1.0, "0 to 0.3 eV": 0.71, "0 to 1.5 eV": 0.95}, "shares_at_the_fermi_level_percent": {"Ca 3d": 59, "Ga 4p": 7, "the rest": 33}, "states_at_the_fermi_level_per_eV_per_atom_of_its_element": {"Ca 3d": 0.76, "Ga 4s": 0.016, "Ga 4p": 0.72}}, "ground_state": {"method": "r²SCAN", "program": "our DFT code", "energy_above_hull_meV_per_atom": 46, "magnetic_order": "ferromagnetic", "kind_of_order_is_decided_in_this_method": false}, "notes_on_the_results": {"notes": ["Within 1.5 eV of the Fermi level the density of states, per eV and atom and averaged over about 0.1 eV, is highest (1.21) at +1.20 eV. Within 1.5 eV of the Fermi level it is lowest (0.45) at −1.45 eV.", "The remaining notes are on the crystal's structure and ground state.", "The magnetic order is undecided, since the lowest states are too close to rank with confidence. DFT often gives a metal weak moments that the real one lacks, so this one's may not be real."]}, "run_times": {"this_property": ["Our DFT code, r²SCAN single point with density of states, 8 runs (11 atoms, 1,296-point k-mesh for the density of states, spin-polarised): from 2.9 min (245 k-points) to 8.3 min (800 k-points) on 16 vCPUs (AMD EPYC), summing to 42 min.", "Of these, the runs added for the analysis of the shells (methods run: r²SCAN) used 5.3 vCPU-hours.", "Of these, the runs added for the analysis of the Fermi level (methods run: r²SCAN) used 5.9 vCPU-hours.", "A calculation may also rest on runs that weren't added for it."]}}